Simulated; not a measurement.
{"formula": "C9H8Cl3NO2", "space_group": "P-1", "property": "electric field gradients and quadrupole couplings", "method": {"name": "r²SCAN+rVV10", "program": "dft", "known_error": "In our tests on 74 crystals, 83 quadrupole couplings of various elements lay typically 10% from the measured ones, and within 25% four times in five, though small ones can be far off."}, "notes": ["The gradients are for atoms at rest. Vzz is the tensor's principal value of largest size. A coupling is the size of eQVzz/h, for the isotope's tabulated quadrupole moment Q (Stone, IAEA, INDC(NDS)-0833, 2021). A site's number counts its element's sites in the structure's order.", "Our tests had no ²H, and no ¹⁴N in a molecule. Where water or a CH₃, NH₃ or NH₄ group turns, a measured coupling is an average, and can be far smaller.", "The remaining notes are on the crystal's structure and ground state.", "In a crystal of molecules, the gap in r²SCAN+rVV10 was typically 35 to 45% narrower than by G₀W₀ in our tests."], "caution": "Some of these results are doubtful; see the notes after them.", "structure": {"cell": {"a": 7.25, "b": 7.055, "c": 10.775, "alpha": 98.33, "beta": 104.84, "gamma": 101.5}, "sites": [["C", "2i", -0.0033, 0.2467, 0.2935], ["C", "2i", 0.0599, 0.7729, 0.978], ["C", "2i", 0.1269, 0.3001, 0.1113], ["C", "2i", 0.1549, 0.3108, 0.2448], ["C", "2i", 0.1908, 0.8249, 0.799], ["C", "2i", 0.1833, 0.3224, 0.6586], ["C", "2i", 0.2192, 0.834, 0.9315], ["C", "2i", 0.2083, 0.3179, 0.5217], ["C", "2i", 0.3367, 0.1763, 0.504], ["H", "2i", 0.091, 0.8244, 0.5501], ["H", "2i", 0.0905, 0.4214, 0.6751], ["H", "2i", 0.1127, 0.1752, 0.6672], ["H", "2i", 0.2873, 0.4649, 0.5169], ["H", "2i", 0.3024, 0.3713, 0.3106], ["H", "2i", 0.3253, 0.3746, 0.7338], ["H", "2i", 0.3652, 0.8877, 1.0001], ["H", "2i", 0.3966, 0.8459, 0.4474], ["O", "2i", 0.2675, 0.0006, 0.4511], ["O", "2i", 0.4749, 0.7422, 0.4438], ["N", "2i", 0.0186, 0.2598, 0.425], ["Cl", "2i", 0.0995, 0.7909, 0.1442], ["Cl", "2i", 0.3282, 0.3791, 0.0576], ["Cl", "2i", 0.3945, 0.9019, 0.7454]], "relaxed_in": "r²SCAN+rVV10", "starting_structure": "a measured one from the Crystallography Open Database"}, "values": {"sites": {"C1": {"Vzz_1e21_V_per_m2": -2.08, "asymmetry": 0.65}, "C2": {"Vzz_1e21_V_per_m2": 2.98, "asymmetry": 0.62}, "C3": {"Vzz_1e21_V_per_m2": -2.94, "asymmetry": 0.94}, "C4": {"Vzz_1e21_V_per_m2": 1.09, "asymmetry": 0.35}, "C5": {"Vzz_1e21_V_per_m2": 3.58, "asymmetry": 0.5}, "C6": {"Vzz_1e21_V_per_m2": 1.56, "asymmetry": 0.06}, "C7": {"Vzz_1e21_V_per_m2": 2.21, "asymmetry": 0.21}, "C8": {"Vzz_1e21_V_per_m2": 2.28, "asymmetry": 0.6}, "C9": {"Vzz_1e21_V_per_m2": 4.28, "asymmetry": 0.83}, "H1": {"Vzz_1e21_V_per_m2": 3.52, "asymmetry": 0.21, "isotope": "2H", "quadrupole_coupling_size_MHz": 0.243, "highest_NQR_line_MHz": 0.195}, "H2": {"Vzz_1e21_V_per_m2": 2.82, "asymmetry": 0.02, "isotope": "2H", "quadrupole_coupling_size_MHz": 0.195, "highest_NQR_line_MHz": 0.147}, "H3": {"Vzz_1e21_V_per_m2": 2.77, "asymmetry": 0.04, "isotope": "2H", "quadrupole_coupling_size_MHz": 0.192, "highest_NQR_line_MHz": 0.146}, "H4": {"Vzz_1e21_V_per_m2": 2.59, "asymmetry": 0.05, "isotope": "2H", "quadrupole_coupling_size_MHz": 0.179, "highest_NQR_line_MHz": 0.137}, "H5": {"Vzz_1e21_V_per_m2": 2.9, "asymmetry": 0.11, "isotope": "2H", "quadrupole_coupling_size_MHz": 0.201, "highest_NQR_line_MHz": 0.156}, "H6": {"Vzz_1e21_V_per_m2": 2.79, "asymmetry": 0.04, "isotope": "2H", "quadrupole_coupling_size_MHz": 0.193, "highest_NQR_line_MHz": 0.147}, "H7": {"Vzz_1e21_V_per_m2": 2.89, "asymmetry": 0.08, "isotope": "2H", "quadrupole_coupling_size_MHz": 0.2, "highest_NQR_line_MHz": 0.154}, "H8": {"Vzz_1e21_V_per_m2": 2.25, "asymmetry": 0.16, "isotope": "2H", "quadrupole_coupling_size_MHz": 0.156, "highest_NQR_line_MHz": 0.123}, "O1": {"Vzz_1e21_V_per_m2": -12.8, "asymmetry": 0.37, "isotope": "17O", "quadrupole_coupling_size_MHz": 7.93, "highest_NQR_line_MHz": 2.32}, "O2": {"Vzz_1e21_V_per_m2": 12.1, "asymmetry": 0.15, "isotope": "17O", "quadrupole_coupling_size_MHz": 7.51, "highest_NQR_line_MHz": 2.24}, "N": {"Vzz_1e21_V_per_m2": -10.4, "asymmetry": 0.21, "isotope": "14N", "quadrupole_coupling_size_MHz": 5.12, "highest_NQR_line_MHz": 4.11}, "Cl1": {"Vzz_1e21_V_per_m2": 36.7, "asymmetry": 0.1, "Vzz_axis": "towards a neighbouring C", "isotope": "35Cl", "quadrupole_coupling_size_MHz": 72.5, "highest_NQR_line_MHz": 36.3}, "Cl2": {"Vzz_1e21_V_per_m2": 36.0, "asymmetry": 0.15, "Vzz_axis": "towards a neighbouring C", "isotope": "35Cl", "quadrupole_coupling_size_MHz": 71.1, "highest_NQR_line_MHz": 35.7}, "Cl3": {"Vzz_1e21_V_per_m2": 34.8, "asymmetry": 0.1, "Vzz_axis": "towards a neighbouring C", "isotope": "35Cl", "quadrupole_coupling_size_MHz": 68.7, "highest_NQR_line_MHz": 34.4}}}, "ground_state": {"method": "r²SCAN+rVV10", "program": "dft", "energy_above_hull_meV_per_atom": 244, "magnetic_order": "none"}, "notes_on_the_results": {"notes": ["By Löwdin's projections, Cl1's p orbital along the axis of Vzz holds 1.25 electrons, and the two across it 1.94 each on average; Cl2's p orbital along the axis of Vzz holds 1.26 electrons, and the two across it 1.94 each on average; Cl3's p orbital along the axis of Vzz holds 1.28 electrons, and the two across it 1.93 each on average. These counts move charge from anions to cations, so they compare only between sites with like neighbours, and to about 0.03 electron. In our tests such counts followed large changes of a gradient, but not always those of about 10%.", "Where the asymmetry is near 1, Vzz's sign and axis say little.", "The remaining notes are on the crystal's structure and ground state.", "Its volume ends 7% smaller than in the measured structure from which it began. The calculation leaves out thermal and zero-point expansion."]}, "run_times": {"this_property": ["r²SCAN+rVV10 single point with electric field gradients (46 atoms, 80 k-points): 34 s on 16 vCPUs (Intel Xeon).", "r²SCAN+rVV10 single point (46 atoms, 80 k-points): 42 s on 16 vCPUs (Intel Xeon).", "Together these used 20 vCPU-minutes."]}}